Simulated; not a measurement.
{"step": "Ti(CH3CH(CH2)CH3)(N(CH3)2)2Cl* → Ti(CH3C(CH2)CH3)(N(CH3)2)2Cl* + H*", "abbreviations": {"CH3CH(CH2)CH3": "isobutyl, C4H9"}, "face": "Al₃Ti(110)", "about": "Part of a network of reactions for the thermal atomic layer deposition of Al3Ti on itself. The slab was cut from the crystal at rev-vdW-DF2's lattice (a = 3.833, c = 8.610 Å), and is 8.1 Å thick, with its lowest 57% of atoms held and Al outermost. In rev-vdW-DF2 it had the lowest surface energy of 23 endings of 9 low-index faces that aren't polar, each in its smallest cell, at chemical potentials midway between those of the film's equilibria with its two neighbouring solids. In rev-vdW-DF2's tests of this slab with Cl, CO and an adatom, a finer k-mesh than the energies' moved an energy of adsorption by up to 0.03 eV (1.9%), a wider cell (where the site was the same) by 0.007 eV (0.5%), and more held layers by 0.07 eV (4.5%), where the percentages are of those energies' mean size.", "method": "Plane-wave PAW DFT in our DFT code. rev-vdW-DF2 made the structures and vibrations, from starts that learned potentials proposed, and r²SCAN+rVV10, optB88-vdW and RPBE are single points on those structures. optB88-vdW is close kin to rev-vdW-DF2, so their agreement shows little, and RPBE has no dispersion, so it binds large fragments too weakly. A star marks what is adsorbed. Each fragment is alone in its cell on a clean face, where a film that grows is crowded and rough. Energies are electronic, with no zero-point energy unless they say so. The slab is Al88Ti24, with its lowest 64 atoms held, in a cell of 1.87 nm² by 30 Å, with a dipole correction. Its k-mesh is 2×2 shifted for structures and 2×2 shifted for energies, which are extrapolated from a Gaussian smearing of 0.2 eV. Each energy had a search for lower electronic states. rev-vdW-DF2's also tested for a magnet, and the other methods have spin only where it found one. Wavenumbers are with the slab held still, so by the reduced mass the stretch of a bond to one of its atoms is too low, by up to about half where that atom is much the lighter. Reactants and products are each at their lowest found, and apart, from runs that aren't among those timed here. Atoms count as bonded within 1.22 times the sum of their covalent radii plus 0.1 Å, and hollows of different stacking aren't told apart.", "search": "The learned potential PET-MAD began 18 scans and 40 guesses with the bonds half made, and refined the lowest, which it also tried at 24 other places. Another learned potential climbed from 32 copies of the lowest tops. DFT tried 3 of the lowest paths, and a lower one may exist. Moves between sites and conformers are taken to be faster than the step. One calculator jumped between all these structures, which is the likely cause of any warning on its trajectory's energy.", "known_errors": ["Against 15 barriers of small molecules on Ru, Rh, Ir and NiAl, derived from measurements (three are those of functionals that match molecular beams, one of them RPBE), the mean absolute error was 0.41 eV (46% of the mean size) in rev-vdW-DF2, 0.50 (55%) in r²SCAN+rVV10, 0.35 (39%) in optB88-vdW and 0.16 (18%) in RPBE. On average rev-vdW-DF2 put the 7 from the gas 0.56 eV (77%) too low, the 5 splittings on the surface 0.29 eV (31%) too low and the 3 recombinations 0.28 eV (22%) too high. In rev-vdW-DF2, 29 differences between them of over 0.2 eV (0.87 on average) were 58% off, and 86% had the right sign. So rev-vdW-DF2 missed our pass mark (0.2 eV and 25%, with differences under 50% off and 85% right in sign). RPBE met it. Trends between faces are barely tested. No measured case had a halogen, a precursor or a large ligand, or was on Mo or a silicide.", "In all 26 whole reactions that were checked against tabulated enthalpies (of metal halides, carbonyls and RuO₄), all four methods put the way from the gaseous precursor to the film too far uphill, by a mean 1.6 to 1.9 eV a molecule (47% to 57% of the mean size). Their spread doesn't show this error, and how it's shared among the steps is unknown.", "A random 162 steps were searched again on PET-MAD alone, about three times as hard and from another seed. In rev-vdW-DF2 its top was over 0.1 eV lower (about 14% of a typical barrier) in 24, and that much higher in 11. Only 10 of the lower ones were converged saddles that lead to the products, and those were at most 0.5 eV lower.", "As a test of the program alone, VASP made r²SCAN+rVV10 single points on the same structures for 1099 steps of smaller fragments without spin. Its barriers differed from our DFT code's by a mean 0.004 eV (0.6% of their mean size), and by at most 0.03."], "outcome": "The top is a saddle that was converged on DFT's forces, with a negative curvature along its mode. DFT relaxations from its two sides gave the structures before and after it. Those could stop at 0.05 eV/Å, so either may be a shelf and no true minimum.", "top_above_the_reactants_eV": {"rev-vdW-DF2": 1.13, "r²SCAN+rVV10": 1.16, "optB88-vdW": 1.1, "RPBE": 1.11, "range": "0.06 eV, 5% of their mean size (0.06 eV without RPBE)"}, "reaction_energy_eV": {"rev-vdW-DF2": 0.32, "r²SCAN+rVV10": 0.37, "optB88-vdW": 0.33, "RPBE": 0.62, "range": "0.30 eV, 73% of their mean size (0.05 eV without RPBE)", "signs": "agree"}, "rates": {"about": "By transition-state theory, at kT/h over the highest in free energy of the top and the two sides, with no tunnelling, diffusion or count of equivalent paths. Where two fragments meet, a constant is per site, and is to be multiplied by both coverages. The adsorbate's atoms vibrate harmonically on a rigid slab, with imaginary modes and those under 50 cm⁻¹ raised to that, which understates the entropy of what is loosely bound.", "°C": [200, 300, 400], "forward": {"rev-vdW-DF2_zero_point_change_to_the_top_eV": -0.14, "rev-vdW-DF2_prefactor_over_the_top_at_300_°C_per_s": "3.2e+13", "log10_rate_constant_per_s": {"rev-vdW-DF2": [2.9, 4.8, 6.2], "r²SCAN+rVV10": [2.6, 4.6, 6.0], "optB88-vdW": [3.2, 5.1, 6.4], "RPBE": [3.1, 5.0, 6.3], "range": [0.6, 0.5, 0.4], "range_without_RPBE": [0.6, 0.5, 0.4]}}, "backward": {"rev-vdW-DF2_zero_point_change_to_the_top_eV": 0.03, "rev-vdW-DF2_prefactor_over_the_top_at_300_°C_per_s": "1.5e+14", "log10_rate_constant_per_s": {"rev-vdW-DF2": [5.2, 6.8, 8.0], "r²SCAN+rVV10": [5.5, 7.0, 8.2], "optB88-vdW": [5.6, 7.2, 8.3], "RPBE": [8.5, 9.6, 10.3], "range": [3.3, 2.8, 2.3], "range_without_RPBE": [0.4, 0.4, 0.3]}}}, "in_rev-vdW-DF2": {"apart": {"Ti(CH3CH(CH2)CH3)(N(CH3)2)2Cl*": "Ti to 4 Al and 1 Ti; C to 1 Al; N to 1 Al (×2); Cl to 1 Al", "Ti(CH3C(CH2)CH3)(N(CH3)2)2Cl*": "Ti to 4 Al and 1 Ti; C to 1 Al (×2); N to 1 Al (×2); Cl to 1 Al", "H*": "H to 2 Al and 1 Ti"}, "along_the_path": {"before": {"eV_against_the_top_on_the_structures_mesh": -0.55, "parting_C5–H6_Å": 1.1, "bonded": "Ti to 4 Al and 1 Ti; N to 1 Al (×2); Cl to 1 Al"}, "top": {"eV_against_the_top_on_the_structures_mesh": 0.0, "parting_C5–H6_Å": 1.56, "bonded": "Ti to 4 Al and 1 Ti; H to 1 Al; N to 1 Al (×2); Cl to 1 Al"}, "after": {"eV_against_the_top_on_the_structures_mesh": -0.97, "parting_C5–H6_Å": 3.47, "bonded": "Ti to 4 Al and 1 Ti; H to 1 Al; N to 1 Al (×2); Cl to 1 Al"}}, "at_the_top": {"bonds_to_the_slab_Å": {"Ti1–Al(s)": [2.9, 2.93, 3.08, 3.26], "Ti1–Ti(s)": [3.08], "H6–Al(s)": [2.02], "N19–Al(s)": [1.98], "N28–Al(s)": [1.99], "Cl33–Al(s)": [2.29]}, "own_bonds_Å": {"Ti1–C2": 2.31, "C2–C5": 1.43, "Ti1–H6": 1.94, "C5–C7": 1.52, "C5–C11": 1.53, "Ti1–N19": 2.23, "C15–N19": 1.48, "N19–C20": 1.48, "Ti1–N28": 2.35, "C24–N28": 1.49, "N28–C29": 1.47, "Ti1–Cl33": 2.54}, "bader_charge_e": -1.46, "bader_charges_e": {"Ti1": 1.46, "C2": -0.25, "C5": -0.03, "C7": 0.03, "C11": 0.03, "C15": 0.29, "N19": -1.35, "C20": 0.29, "C24": 0.3, "N28": -1.34, "C29": 0.3, "Cl33": -0.8}, "work_function_eV": {"clean": 4.31, "with_it": 3.73}, "d_band_centre_of_the_bonded_atoms_when_clean_eV": 1.23, "moment_of_the_cell_μB": 0.25, "largest_move_of_a_slab_atom_Å": 0.27, "wavenumbers_cm-1": "740i 47 57 61 79 86 111 120 126 133 153 162 168 176 197 199 204 213 224 244 255 260 270 283 296 320 354 379 397 424 427 452 467 518 556 591 659 795 831 858 880 895 918 942 1001 1008 1010 1015 1062 1071 1081 1082 1087 1120 1123 1185 1194 1217 1283 1341 1352 1371 1375 1383 1404 1410 1413 1418 1421 1427 1429 1436 1441 1444 1449 1454 1457 1475 1477 2873 2875 2883 2892 2919 2926 2928 2933 2934 2937 2979 2992 3011 3016 3018 3050 3055 3064 3095 3117", "structure_Å": "Ti1 0.00 0.00 1.82; C2 -0.72 0.07 4.02; H3 -0.22 0.96 4.42; H4 -0.42 -0.88 4.48; C5 -2.06 0.20 3.54; H6 -1.93 -0.07 2.01; C7 -3.10 -0.88 3.85; H8 -2.68 -1.85 4.10; H9 -3.66 -0.53 4.74; H10 -3.83 -1.00 3.04; C11 -2.76 1.56 3.54; H12 -2.11 2.37 3.88; H13 -3.15 1.83 2.55; H14 -3.62 1.51 4.23; C15 1.14 -2.86 2.75; H16 2.09 -2.65 2.25; H17 1.01 -3.96 2.76; H18 1.21 -2.53 3.81; N19 0.00 -2.22 2.07; C20 -1.18 -2.96 2.56; H21 -2.12 -2.55 2.16; H22 -1.22 -2.94 3.67; H23 -1.11 -4.02 2.25; C24 2.52 1.90 2.96; H25 2.10 2.79 2.49; H26 2.14 1.84 4.00; H27 3.62 2.04 3.01; N28 2.22 0.66 2.20; C29 3.10 -0.37 2.79; H30 3.14 -1.26 2.15; H31 4.13 0.01 2.88; H32 2.76 -0.66 3.80; Cl33 -0.34 2.49 2.15; Ti(s) 0.12 0.16 -1.25; Al(s) -2.25 -0.57 0.08; Al(s) 2.49 0.91 0.25; Al(s) 0.35 2.67 -0.02; Al(s) -0.06 -2.38 0.10"}}, "notes": ["Whatever has over nine atoms other than H is in a wider cell than the rest. Each energy is taken against its own cell's clean slab.", "Past the top further bonds part, to give TiH(N(CH3)2)2Cl* + CH3C(CH2)CH3*, so the path doesn't end at the equation's products, and any backward rate follows only from detailed balance."], "doubts": ["Some of these results are doubtful; see the notes after them."], "notes_on_the_results": {"doubts": ["The top has a moment in r²SCAN+rVV10 that differs from rev-vdW-DF2's by over 2 μB, so that energy may include the slab's own magnetism."]}, "run_times": ["a search for a fragment's poses with the learned potential PET-MAD (145 atoms): 1,615 s on 16 vCPUs (AMD EPYC).", "a search for a step's saddles with the learned potential PET-MAD (145 atoms): 1,216 s on 16 vCPUs (AMD EPYC).", "rev-vdW-DF2 search for a saddle and its ends in our DFT code, with the learned potential PET-MAD choosing the steps, 2 runs (145 atoms): 3,759 to 6,322 s each on 16 vCPUs (Intel Xeon).", "rev-vdW-DF2 relaxation of a slab in our DFT code (112 atoms): 39 s on 16 vCPUs (AMD EPYC).", "rev-vdW-DF2 single point on a slab in our DFT code, with a search for lower electronic states, 3 runs (112 to 145 atoms): 28 to 1,552 s each on 16 vCPUs (AMD EPYC, Intel Xeon).", "r²SCAN+rVV10 single point on a slab in our DFT code, with a search for lower electronic states, 2 runs (112 to 145 atoms): 76 to 1,873 s each on 16 vCPUs (AMD EPYC).", "optB88-vdW single point on a slab in our DFT code, with a search for lower electronic states, 2 runs (112 to 145 atoms): 32 to 197 s each on 16 vCPUs (AMD EPYC).", "RPBE single point on a slab in our DFT code, with a search for lower electronic states, 2 runs (112 to 145 atoms): 31 to 149 s each on 16 vCPUs (AMD EPYC).", "searches for saddles and their ends with a learned potential, and not DFT (145 atoms): 37 s on one shared H100.", "rev-vdW-DF2 force constants of an adsorbate by finite differences in our DFT code, 6 runs (145 atoms): 775 to 2,639 s each on 16 vCPUs (AMD EPYC, Intel Xeon)."]}